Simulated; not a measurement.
{"formula": "Cu2AuF8", "space_group": "P-1", "property": "magnetic ground state among collinear orders", "method": {"name": "r²SCAN+rVV10", "program": "dft", "known_error": "On oxides and halides that come out as metals without a U in our tests, it told rightly whether a magnet has a net moment or is an antiferromagnet in 25 of 44, and gave moments to 32 of 38 that have no magnetic order. Its competing phases and elements may have used any of our builds. Put on one zero, their energies agreed within 0.13 meV per atom in nine of ten, but about one magnetic run in fifty ended in another state."}, "notes": ["The moments are spins alone, and a site's is that within a sphere whose radius is about 0.4 of its atom's shortest bond.", "A label such as F2 counts that element's sites, in the structure's order.", "The values with spin–orbit coupling rest on a further run, with no atom moved and the spins started along c. All the others leave it out.", "Without a U, r²SCAN+rVV10 can turn an insulating oxide or halide with moments into a metal.", "r²SCAN+rVV10 can give a metal moments that are too large, or that the real one lacks, and can choose the wrong order."], "caution": "Some of these results are doubtful; see the notes after them.", "structure": {"cell": {"a": 5.025, "b": 5.269, "c": 5.693, "alpha": 83.41, "beta": 89.42, "gamma": 70.36}, "sites": [["Cu", "2i", 0.2457, 0.4995, 0.6283], ["Au", "1a", 0, 0, 0], ["F", "2i", 0.1356, 0.2838, 0.4183], ["F", "2i", 0.1815, 0.2691, 0.9093], ["F", "2i", 0.3035, 0.7386, 0.8464], ["F", "2i", 0.3682, 0.7026, 0.3585]], "relaxed_in": "r²SCAN+rVV10", "starting_structure": "a calculated one from the Alexandria database"}, "values": {"magnetic_order": "ferromagnetic", "kind_of_order_is_decided_in_this_method": true, "net_moment_μB_per_formula_unit": 3.0, "magnetisation_T": 0.25, "site_moments_μB": {"Cu": 1.02, "F2": 0.04, "F4": 0.18, "F3": 0.06, "F1": 0.2}, "spin_polarisation_at_fermi_level_percent": -100, "whole_band_gap_of_the_insulating_spin_eV": 2.34, "with_spin_orbit": {"sizes_of_spin_moments_μB": {"Cu": 1.01, "F": {"from": 0.04, "to": 0.19}}, "net_spin_moment_μB_per_formula_unit": 2.99}, "without_it_on_the_same_k_points": {"sizes_of_spin_moments_μB": {"Cu": 1.02, "F": {"from": 0.04, "to": 0.2}}, "net_spin_moment_μB_per_formula_unit": 3.0}, "list_of_orders": [{"order": "parallel spins", "energy_meV_per_magnetic_atom": 0}, {"order": "spins opposed in none of the Cu–Cu pairs at 2.88 Å, none at 2.93 Å, none at 4.88 Å and all at 5.06 Å", "energy_meV_per_magnetic_atom": 11.9}, {"order": "spins opposed in all of the Cu–Cu pairs at 2.88 Å, none at 2.93 Å, none at 4.88 Å and all at 5.06 Å", "energy_meV_per_magnetic_atom": 14.1}, {"order": "spins opposed in none of the Cu–Cu pairs at 2.88 Å, none at 2.93 Å, all at 4.88 Å and all at 5.06 Å", "energy_meV_per_magnetic_atom": 18.0}]}, "ground_state": {"method": "r²SCAN+rVV10", "program": "dft", "energy_above_hull_meV_per_atom": 30}, "notes_on_the_results": {"notes": ["By their coarse meshes of k-points, the list's energies can be several meV off.", "The polarisation is averaged over about 0.1 eV, and is negative since it favours the minority spin.", "The crystal's relaxation began in space group C2/m with 11 atoms in the primitive cell, and didn't keep that symmetry.", "The crystal's strongest bonds, judged by their lengths, formed layers before its relaxation, and now form a three-dimensional network.", "This is the lowest state found from 38 collinear starts. The list's distances and energies, per Cu, are from rougher runs with fewer k-points, on one structure close to the final one. The list leaves out further states.", "The ground state's Fermi level lies about 0.2 eV above a gap of about 0.9 eV, with 1 electron between them for every 11 atoms. It is a half-metal, with its gap in the majority spin."]}}